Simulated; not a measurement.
{"formula": "CeTiO4", "space_group": "P2/c", "property": "spin–orbit splittings at the band edges", "method": {"name": "r²SCAN with spin–orbit coupling", "program": "dft", "known_error": "In our tests on 11 semiconductors with no atom heavier than tellurium, r²SCAN's split-off energies were typically 5% under the measured ones (in Carrier and Wei, arXiv:cond-mat/0403409), while its gaps are usually too narrow, and its spin splittings have had only one test against measurement (Sakano et al., arXiv:1205.3005)."}, "notes": ["The bands, and so the gap, were made self-consistent with spin–orbit coupling, with no atom moved.", "The crystal has an inversion, which with time reversal keeps every level twofold, so no band's spins are split.", "Coordinates of k are in the reciprocal axes of the conventional cell.", "The remaining notes are on the crystal's structure and ground state.", "The gap in r²SCAN is typically 20 to 30% too narrow, by our tests."], "values": {"r²SCAN_gap_without_the_coupling_eV": 1.88, "r²SCAN_gap_with_the_coupling_eV": 1.8, "valence_top_at": "near k = (0.31, 0.5, −0.31)", "conduction_bottom_at": "zone-boundary point k = (0.5, 0, 0)", "valence_spin_splitting_meV": 0, "valence_spin_splitting_coefficient_α_eV_Å": 0, "conduction_spin_splitting_meV": 0, "conduction_spin_splitting_coefficient_α_eV_Å": 0}, "structure": {"cell": {"a": 5.06, "b": 5.446, "c": 5.286, "beta": 98.13}, "sites": [["Ce", "2e", 0, 0.2351, 0.25], ["Ti", "2f", 0.5, 0.6804, 0.25], ["O", "4g", 0.249, 0.0912, 0.6057], ["O", "4g", 0.2685, 0.4375, 0.9942]], "relaxed_in": "r²SCAN", "starting_structure": "a calculated one from the Alexandria database"}, "ground_state": {"method": "r²SCAN", "program": "dft", "energy_above_hull_meV_per_atom": 28, "magnetic_order": "none"}, "notes_on_the_results": {"notes": ["Without the coupling, neither edge is a threefold level that lies clear of the other bands, so no split-off energy is given."]}, "run_times": {"this_property": ["r²SCAN+SOC single point with band energies (12 atoms, 72 k-points, with a search for the band edges over many further k-points): 8 s on 16 vCPUs (AMD EPYC)."]}}